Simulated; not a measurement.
{"formula": "La2MgCo", "space_group": "P4/mmm", "property": "electric field gradients and quadrupole couplings", "method": {"name": "r²SCAN", "program": "dft", "known_error": "In our tests on 74 crystals, none a known magnet or with a U, 83 quadrupole couplings lay typically 10% from the measured ones, but small ones can be far off, and in four salts with nearly degenerate d orbitals Fe's Mössbauer splittings were mostly 1.6 to 3 times too large."}, "notes": ["The gradients are for atoms at rest. Vzz is the tensor's principal value of largest size. A coupling is the size of eQVzz/h, for the isotope's tabulated quadrupole moment Q (Stone, IAEA, INDC(NDS)-0833, 2021).", "The gradients are those of the magnetic state, whose order, uneven filling of the orbitals or slight distortion can give a site a gradient or an asymmetry that the structure's symmetry forbids. Where it makes a site's atoms differ, the largest is given. An NQR line leaves out the hyperfine field of that order, which would split it.", "The remaining notes are on the crystal's structure and ground state.", "r²SCAN puts the magnetic metals Cr, Fe and Co too low in energy beside many of their compounds, so one that has been made can seem unstable, most of all where that element is among its competing phases.", "r²SCAN can give a metal moments that are too large, or that the real one lacks, and can choose the wrong order."], "caution": "Some of these results are doubtful; see the notes after them.", "structure": {"cell": {"a": 3.598, "c": 8.467}, "sites": [["La", "2g", 0, 0, 0.2965], ["Mg", "1c", 0.5, 0.5, 0], ["Co", "1d", 0.5, 0.5, 0.5]], "relaxed_in": "r²SCAN", "starting_structure": "a calculated one from the Alexandria database"}, "values": {"sites": {"La": {"Vzz_1e21_V_per_m2": -2.24, "asymmetry": 0.0, "isotope": "139La", "quadrupole_coupling_size_MHz": 11.2, "highest_NQR_line_MHz": 2.4}, "Mg": {"Vzz_1e21_V_per_m2": -0.38, "asymmetry": 0.0, "isotope": "25Mg", "quadrupole_coupling_size_MHz": 1.81, "highest_NQR_line_MHz": 0.542}, "Co": {"Vzz_1e21_V_per_m2": -0.46, "asymmetry": 0.0, "Vzz_axis": "along c", "isotope": "59Co", "quadrupole_coupling_size_MHz": 4.63, "highest_NQR_line_MHz": 0.992}}}, "ground_state": {"method": "r²SCAN", "program": "dft", "energy_above_hull_meV_per_atom": 53, "magnetic_order": "ferromagnetic"}, "notes_on_the_results": {"notes": ["By Löwdin's projections, Co's d orbitals hold 7.76 electrons, and dxy + dx²−y² − (dxz + dyz)/2 − dz² is −0.06, with z along the axis of Vzz. These counts move charge from anions to cations, so they compare only between sites with like neighbours, and to about 0.03 electron. A positive imbalance makes Vzz more positive, but uneven p orbitals, which aren't counted, often outweigh it.", "At La and Mg, a coarser mesh of k-points may change the gradient by up to a quarter, or by 0.04 × 10²¹ V/m² where it is small."]}, "run_times": {"this_property": ["r²SCAN single point with electric field gradients, 2 runs (4 atoms, spin-polarised): 49 s (3,584 k-points) and 1.9 min (9,216 k-points) on 16 vCPUs (Intel Xeon).", "r²SCAN single point (4 atoms, 1,936 k-points, spin-polarised): 1.9 min on 4 vCPUs (Intel Xeon).", "Together these used 52 vCPU-minutes."]}}